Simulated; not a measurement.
{"formula": "C15H14Cl2N2O2", "space_group": "P-1", "property": "refractive index and optical absorption", "method": {"name": "r²SCAN+rVV10 by independent particles, moved to HSE06's gap, without excitons, local fields, phonons or spin–orbit coupling", "program": "dft", "known_error": "In our tests on three crystals of molecules or rare-gas atoms the refractive index was 6 to 9% too high, partly because their relaxed cells are denser than the measured ones."}, "notes": ["Local fields, which are strong in a molecule or a molecular ion, would lower the index most along its bonds, and can halve the birefringence, though they hardly changed a carbonate's.", "The onsets rest on HSE06's gap, which is too narrow in such crystals, and leave out excitons, which lower a real edge and so take back much of that error, or reverse it. In our two tests, that gap lay 0.3 and 0.4 eV above the measured edge of absorption.", "Coordinates of k are in the reciprocal axes of the conventional cell.", "The remaining notes are on the crystal's structure and ground state.", "In a crystal of molecules, the gap in r²SCAN+rVV10 was typically 35 to 45% narrower than by G₀W₀ in our tests."], "structure": {"cell": {"a": 7.061, "b": 8.684, "c": 12.584, "alpha": 90.26, "beta": 87.96, "gamma": 68.71}, "sites": [["C", "2i", 0.0237, 0.3073, 0.4338], ["C", "2i", 0.0455, 0.1576, 0.8893], ["C", "2i", 0.0743, 0.5931, 0.6616], ["C", "2i", 0.0656, 0.7101, 0.0303], ["C", "2i", 0.1146, 0.63, 0.8547], ["C", "2i", 0.203, 0.5573, 0.0595], ["C", "2i", 0.2279, 0.0568, 0.5804], ["C", "2i", 0.2276, 0.0273, 0.4716], ["C", "2i", 0.2561, 0.4743, 0.8762], ["C", "2i", 0.3014, 0.4366, 0.9819], ["C", "2i", 0.332, 0.9284, 0.6467], ["C", "2i", 0.3347, 0.8683, 0.43], ["C", "2i", 0.4461, 0.2703, 0.0128], ["C", "2i", 0.4374, 0.7723, 0.6033], ["C", "2i", 0.4414, 0.7403, 0.4948], ["H", "2i", -0.0249, 0.795, 0.1912], ["H", "2i", 0.0067, 0.9465, 0.1049], ["H", "2i", 0.0399, 0.1967, 0.2501], ["H", "2i", 0.0966, 0.6855, 0.5067], ["H", "2i", 0.1248, 0.3619, 0.4689], ["H", "2i", 0.1519, 0.1803, 0.6136], ["H", "2i", 0.2078, 0.1091, 0.905], ["H", "2i", 0.2313, 0.5319, 0.1428], ["H", "2i", 0.3246, 0.3861, 0.8123], ["H", "2i", 0.3328, 0.9508, 0.7313], ["H", "2i", 0.3613, 0.2016, 0.052], ["H", "2i", 0.472, 0.3799, 0.54], ["H", "2i", 0.4459, 0.7175, 0.9309], ["H", "2i", 0.469, 0.8018, 0.0562], ["O", "2i", 0.132, 0.1417, 0.4], ["O", "2i", 0.1667, 0.4438, 0.6509], ["N", "2i", 0.0232, 0.7465, 0.9285], ["N", "2i", 0.0511, 0.6825, 0.7525], ["Cl", "2i", 0.3333, 0.8344, 0.2947], ["Cl", "2i", 0.4308, 0.3889, 0.3148]], "relaxed_in": "r²SCAN+rVV10", "starting_structure": "a measured one from the Crystallography Open Database"}, "values": {"refractive_index_at_long_wavelengths": 1.76, "electronic_permittivity": 3.1, "refractive_index_at_589_nm": 1.81, "refractive_index_at_589_nm_by_polarisation": {"at 18° from a": 1.53, "at 38° from b": 1.89, "at 16° from c": 1.97}, "birefringence_at_long_wavelengths": 0.391, "birefringence_at_589_nm": 0.444, "abbe_number": 22, "onset_of_direct_absorption_at_1_per_μm_eV": 4.38, "onset_above_band_gap_eV": 0.17, "onset_of_direct_absorption_at_10_per_μm_eV": 4.53, "direct_absorption_at_589_nm_per_μm": 0, "efficiency_of_an_ideal_solar_cell_0.5_μm_thick_by_direct_absorption_percent": 0.0}, "ground_state": {"method": "r²SCAN+rVV10", "program": "dft", "energy_above_hull_meV_per_atom": 270, "magnetic_order": "none"}, "notes_on_the_results": {"notes": ["Every transition is moved up by 0.77 eV, which makes the least direct gap 4.32 eV, as in HSE06. The band gap in HSE06 is 4.20 eV, and without phonons nothing is absorbed between the two.", "The transition across r²SCAN+rVV10's least direct gap, at a point near k = (−0.39, 0.2, 0.28), is weak: its Kane energy 2|p|²/m is 0.04 eV, as a mean over polarisations. The first transition at that point whose mean Kane energy is 1 eV or more lies 0.43 eV higher.", "Some polarisation reaches 1 per μm at 4.34 eV, and at 4.58 eV all of them do, a spread of 0.24 eV. The first polarisation lies at 48° from c and the last at 26° from a, 89° apart.", "Up to 11 eV, the mean ε₂, smoothed by 0.1 eV, has peaks of 3.0 at 5.1 eV, 3.7 at 5.8 eV, 1.2 at 7.7 eV and 1.0 at 8.9 eV.", "The remaining notes are on the crystal's structure and ground state.", "Its volume ends 6% smaller than in the measured structure from which it began. The calculation leaves out thermal and zero-point expansion."]}, "run_times": {"this_property": ["HSE06 single point with band energies (70 atoms, 12 k-points, bands at 7 k-points): 41 s on 32 vCPUs (Intel Xeon).", "r²SCAN+rVV10 single point with independent-particle optics (70 atoms, 24 k-points, 282 bands, k·p interpolation between the k-points): 95 s on 16 vCPUs (Intel Xeon).", "r²SCAN+rVV10 single point with independent-particle optics (70 atoms, 24 k-points, 1 k-point for the optics, 107 empty bands): 33 s on 16 vCPUs (AMD EPYC).", "Together these used 56 vCPU-minutes."]}}